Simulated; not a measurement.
{"formula": "Zr2ON2", "space_group": "P1", "property": "self-trapping of a carrier as a small polaron", "of": {"carrier": "electron"}, "method": {"name": "r²SCAN supercell at one k-point, searched from several distortions in PBEsol, with the carrier's self-interaction avoided by taking its energy from an orbital of the distorted, neutral cell and its forces from a run with a twentieth of it", "program": "VASP 6.6.1, with our DFT code for the permittivities", "known_error": "In 34 cases in oxides and halides, of which only three were free holes, it agreed with measurement on whether a carrier traps itself."}, "notes": ["Only a few of the crystal's bonds and sites were distorted, so a trap elsewhere isn't ruled out.", "The remaining notes are on the crystal's structure and ground state.", "The gap in r²SCAN is typically 20 to 30% too narrow, by our tests."], "caution": "Some of these results are doubtful; see the notes after them.", "values": {"trapping_energy_eV": 0.0}, "structure": {"cell": {"a": 8.784, "b": 8.788, "c": 8.79, "alpha": 109.63, "beta": 109.41, "gamma": 109.35}, "sites": [["Zr", "1a", 0, 0, 0], ["Zr", "1a", 0.0012, 0.4944, 0.5106], ["Zr", "1a", 0.0302, 0.2719, 0.8198], ["Zr", "1a", 0.21, 0.2385, 0.5383], ["Zr", "1a", 0.2387, 0.0142, 0.7858], ["Zr", "1a", 0.2442, 0.5279, 0.2992], ["Zr", "1a", 0.2882, 0.8159, 0.0389], ["Zr", "1a", 0.4627, 0.7696, 0.749], ["Zr", "1a", 0.4892, 0.0564, 0.5672], ["Zr", "1a", 0.5119, 0.5708, 0.0764], ["Zr", "1a", 0.529, 0.2729, 0.3287], ["Zr", "1a", 0.7157, 0.7443, 0.5426], ["Zr", "1a", 0.7391, 0.5291, 0.7797], ["Zr", "1a", 0.7413, 0.0186, 0.2923], ["Zr", "1a", 0.7876, 0.3154, 0.0439], ["Zr", "1a", 0.9616, 0.7697, 0.2564], ["O", "1a", 0.0242, 0.7512, 0.0315], ["O", "1a", 0.2342, 0.5567, 0.0456], ["O", "1a", 0.2908, 0.3005, 0.824], ["O", "1a", 0.4725, 0.4809, 0.2714], ["O", "1a", 0.5227, 0.0641, 0.8366], ["O", "1a", 0.7342, 0.2477, 0.2363], ["O", "1a", 0.7813, 0.2852, 0.7797], ["O", "1a", 0.9894, 0.0372, 0.2551], ["N", "1a", 0.0071, 0.2542, 0.0601], ["N", "1a", 0.0186, 0.5684, 0.2999], ["N", "1a", 0.2052, 0.7559, 0.7557], ["N", "1a", 0.2159, 0.9833, 0.5178], ["N", "1a", 0.2618, 0.49, 0.5256], ["N", "1a", 0.2816, 0.0721, 0.0606], ["N", "1a", 0.4769, 0.3012, 0.5524], ["N", "1a", 0.4851, 0.7976, 0.5154], ["N", "1a", 0.5129, 0.0191, 0.324], ["N", "1a", 0.5205, 0.7866, 0.0185], ["N", "1a", 0.7003, 0.5104, 0.012], ["N", "1a", 0.72, 0.7672, 0.8053], ["N", "1a", 0.7611, 0.7989, 0.3323], ["N", "1a", 0.7878, 0.5335, 0.556], ["N", "1a", 0.974, 0.2637, 0.5613], ["N", "1a", 0.9777, 0.9957, 0.742]], "relaxed_in": "r²SCAN", "starting_structure": "a calculated one from the Materials Project"}, "ground_state": {"method": "r²SCAN", "program": "our DFT code", "energy_above_hull_meV_per_atom": 0, "magnetic_order": "none"}, "notes_on_the_results": {"notes": ["The supercell has 80 atoms, and its images lie 10.1 Å apart. In that cell, at one mean-value k-point, away from Γ, VASP relaxed four starting distortions with PBEsol, in which none bound the electron, and then the likeliest of them with r²SCAN. In r²SCAN, at that k-point, the undistorted cell's lowest empty orbital is 91% on Zr and 7% on N, counting only what lies within spheres about the atoms, which would miss much of it if it is s-like.", "No self-trapped electron was found. From the likeliest starting structure it spread too far to count as localised in both functionals, even when the forces that it exerts on the atoms were artificially increased. So the trapping energy is given as 0. A large polaron, wider than the cell, isn't ruled out.", "A starting distortion around a single atom was calculated for Zr, and for no other element. A lower state may have been missed, since the starting structures covered three of the 16 sites of Zr.", "Another form of this crystal is 2 meV per atom lower, so this one may be unstable to a distortion that this supercell can't hold."]}, "run_times": {"this_property": ["Our DFT code, r²SCAN single point (40 atoms, 3×3×3 k-mesh): 23 s on 16 vCPUs (Intel Xeon).", "Our DFT code, r²SCAN DFPT Γ-point phonons, permittivity and Born charges with their ground state (40 atoms, 3×3×3 k-mesh, further k-points of its own for the field's response): 8.4 min on 16 vCPUs (Intel Xeon).", "pydefect, finite-size charge corrections: 2 s on 4 vCPUs (AMD EPYC)."]}}